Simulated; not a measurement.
{"formula": "SrVSi2O6", "space_group": "C2/c", "property": "phonon spectrum", "method": {"name": "harmonic phonons by finite displacements in r²SCAN+U", "program": "The DFT code for the forces and phonopy 4.13 for the interpolation, with our own scripts for the force constants and sums", "known_error": "In our tests of r²SCAN on magnetic insulators, mostly with a U, the highest optical frequency at Γ, without any longitudinal shift, was typically 1% from the measured one and at worst 35% (17 crystals), and the entropy, which lacks the spins' part, up to 22% too low (4)."}, "notes": ["The force constants are from frozen waves at 6 distinct wavevectors, on a superlattice that is at least 10 Å across.", "The LO–TO splitting is from Born charges and ε∞ found by perturbation theory with PBEsol+U, on the crystal as relaxed in PBEsol+U, with a U of 2.4 eV on V, so the longitudinal modes and the highest frequency are less sure than the rest.", "The optical frequencies at Γ are without the shift of the longitudinal modes.", "The sums over the modes are given whether or not the crystal survives to each temperature, and leave out anharmonicity, thermal expansion and the spins' part.", "An instability between the calculated wavevectors could be missed, as could a weak one to a uniform strain.", "The Debye temperature is that of a Debye spectrum with the same mean frequency, and can lie far from the usual one, which rests on the sound waves.", "The dispersion's lines are in the reciprocal axes of the conventional cell, and run from Γ up to the wave that doubles the primitive cell. A point with * is interpolated, which is least sure for the lowest branches, and can make a real mode imaginary. At ζ = 0 the longitudinal modes have their shift for that direction.", "Wavevectors q are in the reciprocal axes of the conventional cell.", "The remaining notes are on the crystal's structure and ground state.", "In our tests on oxides, the gap in r²SCAN with a U missed measured ones by 0.5 eV on average, and was about as often too wide as too narrow.", "r²SCAN+U can choose the wrong magnetic order, or give one to a crystal that really has none."], "structure": {"cell": {"a": 9.975, "b": 9.307, "c": 5.26, "beta": 103.8}, "sites": [["Sr", "4e", 0, 0.1969, 0.25], ["V", "4e", 0, 0.592, 0.25], ["Si", "8f", 0.2149, 0.0908, 0.782], ["O", "8f", 0.1196, 0.4176, 0.1471], ["O", "8f", 0.1437, 0.2424, 0.7042], ["O", "8f", 0.1536, 0.0156, 0.0197]], "relaxed_in": "r²SCAN+U (U = 1 eV on V)", "starting_structure": "a guess, made by putting other elements into another crystal's structure, and relaxing or resizing it with learned potentials"}, "values": {"has_imaginary_modes": false, "highest_frequency_cm-1": 1140, "optical_frequencies_at_gamma_cm-1": [71, 72, 128, 129, 153, 156, 175, 181, 184, 193, 195, 204, 231, 239, 242, 262, 268, 294, 297, 304, 305, 312, 328, 335, 341, 367, 368, 373, 383, 396, 398, 441, 451, 467, 490, 496, 500, 503, 510, 514, 536, 623, 652, 667, 695, 851, 851, 904, 912, 955, 958, 963, 1001, 1026, 1032, 1039, 1046], "highest_longitudinal_frequency_at_gamma_cm-1": 1116, "frequencies_at_zone_boundary_cm-1": {"q = (1/2, 1/2, 0)": [64, 78, 92, 98, 118, 130, 134, 149, 153, 165, 175, 189, 200, 212, 225, 231, 241, 248, 261, 265, 276, 279, 307, 317, 318, 323, 335, 343, 362, 368, 372, 389, 392, 404, 441, 452, 470, 472, 495, 501, 504, 517, 532, 546, 630, 657, 676, 690, 851, 852, 907, 909, 957, 965, 978, 1001, 1029, 1029, 1047, 1123], "q = (1/2, 1/2, 1/2)": [70, 86, 115, 120, 128, 128, 143, 162, 164, 181, 199, 204, 206, 209, 244, 249, 252, 273, 275, 289, 290, 293, 296, 302, 317, 328, 333, 340, 351, 355, 366, 367, 416, 417, 424, 433, 454, 462, 466, 476, 537, 540, 544, 555, 637, 641, 662, 665, 902, 907, 910, 924, 956, 956, 972, 973, 1031, 1032, 1045, 1067], "q = (0, 0, 1/2)": [71, 71, 101, 101, 124, 124, 131, 131, 171, 171, 197, 197, 210, 210, 223, 223, 264, 264, 289, 289, 294, 294, 310, 310, 327, 327, 339, 339, 357, 357, 363, 363, 415, 415, 425, 425, 452, 452, 486, 486, 533, 533, 561, 561, 643, 643, 657, 657, 905, 905, 932, 932, 950, 950, 976, 976, 1032, 1032, 1042, 1042], "q = (1, 0, 0)": [85, 100, 108, 119, 122, 135, 140, 142, 170, 170, 178, 199, 215, 228, 229, 237, 240, 241, 264, 264, 264, 287, 291, 297, 318, 324, 338, 346, 350, 366, 368, 386, 405, 409, 441, 447, 448, 480, 484, 503, 506, 508, 512, 568, 640, 660, 682, 683, 851, 852, 902, 913, 950, 959, 976, 1004, 1024, 1026, 1052, 1140], "q = (1, 0, 1/2)": [96, 96, 124, 124, 140, 140, 168, 168, 177, 177, 199, 199, 223, 223, 247, 247, 250, 250, 278, 278, 287, 287, 310, 310, 317, 317, 336, 336, 344, 344, 370, 370, 417, 417, 430, 430, 447, 447, 478, 478, 535, 535, 550, 550, 625, 625, 675, 675, 905, 905, 909, 909, 954, 954, 975, 975, 1028, 1028, 1071, 1071]}, "dispersion_cm-1": {"(ζ, 0, 0)": {"ζ = 0": [0, 0, 0, 72, 96, 128, 129, 153, 156, 175, 181, 184, 193, 199, 204, 231, 239, 242, 265, 268, 297, 304, 305, 312, 324, 328, 335, 341, 368, 373, 383, 386, 396, 399, 441, 452, 467, 490, 496, 501, 503, 510, 514, 536, 639, 652, 667, 695, 851, 851, 904, 912, 955, 963, 986, 1001, 1026, 1032, 1046, 1116], "ζ = 1/2*": [71, 75, 87, 101, 124, 126, 135, 147, 148, 178, 178, 185, 189, 212, 225, 236, 238, 248, 252, 262, 283, 288, 303, 318, 324, 330, 342, 343, 360, 372, 374, 387, 392, 406, 435, 450, 463, 487, 487, 501, 502, 510, 516, 553, 641, 656, 672, 692, 851, 852, 906, 909, 952, 969, 975, 999, 1027, 1028, 1049, 1129], "ζ = 1": [85, 100, 108, 119, 122, 135, 140, 142, 170, 170, 178, 199, 215, 228, 229, 237, 240, 241, 264, 264, 264, 287, 291, 297, 318, 324, 338, 346, 350, 366, 368, 386, 405, 409, 441, 447, 448, 480, 484, 503, 506, 508, 512, 568, 640, 660, 682, 683, 851, 852, 902, 913, 950, 959, 976, 1004, 1024, 1026, 1052, 1140]}, "(0, ζ, 0)": {"ζ = 0": [0, 0, 0, 71, 72, 128, 129, 153, 156, 180, 181, 184, 195, 204, 209, 231, 239, 242, 262, 268, 294, 297, 304, 305, 319, 328, 335, 345, 367, 368, 373, 383, 398, 398, 441, 451, 472, 490, 500, 503, 509, 514, 536, 551, 623, 652, 671, 695, 851, 851, 904, 920, 958, 963, 975, 1001, 1026, 1032, 1039, 1111], "ζ = 1/2*": [57, 72, 89, 111, 112, 129, 132, 147, 151, 176, 180, 186, 192, 205, 227, 229, 242, 250, 257, 258, 283, 291, 306, 308, 320, 325, 336, 338, 356, 368, 368, 386, 400, 405, 440, 458, 465, 471, 497, 504, 504, 513, 520, 562, 631, 657, 677, 690, 851, 851, 903, 917, 955, 962, 974, 1005, 1025, 1034, 1043, 1124], "ζ = 1": [85, 100, 108, 119, 122, 135, 140, 142, 170, 170, 178, 199, 215, 228, 229, 237, 240, 241, 264, 264, 264, 287, 291, 297, 318, 324, 338, 346, 350, 366, 368, 386, 405, 409, 441, 447, 448, 480, 484, 503, 506, 508, 512, 568, 640, 660, 682, 683, 851, 852, 902, 913, 950, 959, 976, 1004, 1024, 1026, 1052, 1140]}, "(0, 0, ζ)": {"ζ = 0": [0, 0, 0, 72, 74, 128, 129, 153, 156, 175, 181, 187, 193, 203, 204, 231, 239, 242, 266, 268, 297, 298, 304, 305, 312, 328, 335, 341, 368, 373, 373, 383, 396, 399, 441, 467, 490, 496, 500, 503, 510, 514, 536, 547, 623, 652, 667, 695, 851, 904, 912, 931, 955, 961, 963, 1001, 1026, 1032, 1046, 1055], "ζ = 1/4*": [57, 58, 77, 78, 114, 129, 131, 155, 160, 161, 186, 193, 199, 229, 231, 233, 239, 247, 259, 276, 289, 295, 300, 307, 320, 324, 332, 338, 358, 369, 371, 388, 401, 406, 426, 459, 462, 483, 497, 500, 517, 529, 530, 560, 622, 649, 665, 684, 871, 912, 919, 933, 956, 957, 961, 992, 1030, 1030, 1041, 1052], "ζ = 1/2": [71, 71, 101, 101, 124, 124, 131, 131, 171, 171, 197, 197, 210, 210, 223, 223, 264, 264, 289, 289, 294, 294, 310, 310, 327, 327, 339, 339, 357, 357, 363, 363, 415, 415, 425, 425, 452, 452, 486, 486, 533, 533, 561, 561, 643, 643, 657, 657, 905, 905, 932, 932, 950, 950, 976, 976, 1032, 1032, 1042, 1042]}}, "density_of_states": {"bin_width_cm-1": 100, "percent_of_modes": [4, 15, 18, 16, 12, 8, 7, 0, 3, 10, 6, 1]}, "mean_frequency_cm-1": 459, "mean_frequency_by_element_cm-1": {"Sr": 143, "V": 257, "Si": 583, "O": 504}, "debye_temperature_of_the_mean_frequency_K": 881, "widest_gap_cm-1": 156, "branch_groups": [{"branches": 44, "range_cm-1": [0, 568], "kinetic_energy_percent": {"O": 58, "Si": 14, "Sr": 14, "V": 14}}, {"branches": 4, "range_cm-1": [616, 695], "kinetic_energy_percent": {"Si": 53, "O": 46}}, {"branches": 4, "range_cm-1": [851, 942], "kinetic_energy_percent": {"O": 76, "Si": 24}}, {"branches": 4, "range_cm-1": [949, 1005], "kinetic_energy_percent": {"O": 79, "Si": 21}}, {"branches": 4, "range_cm-1": [1024, 1140], "kinetic_energy_percent": {"O": 56, "Si": 44}}], "zero_point_energy_meV_per_atom": 85.4, "vibrational_free_energy_meV_per_atom": {"50 K": 85, "100 K": 84, "200 K": 77, "298 K": 64, "600 K": -9, "1000 K": -159}, "vibrational_entropy_J_per_K_mol_atoms": {"50 K": 0.8, "100 K": 3.5, "200 K": 10.1, "298 K": 16.1, "600 K": 29.8, "1000 K": 41.6}, "isochoric_heat_capacity_J_per_K_mol_atoms": {"50 K": 2.0, "100 K": 6.3, "200 K": 13.0, "298 K": 16.9, "600 K": 22.0, "1000 K": 23.7}, "isochoric_specific_heat_at_298_K_J_per_g_K": 0.581, "mean_on_site_force_constant_N_per_m": {"Sr": 131, "V": 228, "Si": 722, "O": 316}, "rms_displacement_along_one_axis_at_298_K_Å": {"Sr": 0.083, "V": 0.065, "Si": 0.062, "O": 0.08}, "rms_displacement_along_one_axis_at_0_K_Å": {"Sr": 0.04, "V": 0.039, "Si": 0.04, "O": 0.055}, "rms_displacement_by_axis_at_298_K_Å": {"Sr": {"a": 0.1, "b": 0.071, "c": 0.083}, "V": {"a": 0.065, "b": 0.064, "c": 0.067}, "Si": {"a": 0.06, "b": 0.066, "c": 0.06}, "O": {"a": 0.082, "b": 0.082, "c": 0.079}}}, "ground_state": {"method": "r²SCAN+U", "program": "dft", "energy_above_hull_meV_per_atom": 0, "magnetic_order": "antiferromagnetic"}, "notes_on_the_results": {"notes": ["The zone's boundary is listed only where a wave doubles the cell. The softest mode there has 60% of its kinetic energy on Sr, 19% on O and 13% on Si. Sr moves furthest.", "The forces are those of its calculated antiferromagnetic order at 0 K."]}, "run_times": {"this_property": ["r²SCAN+U single point, 139 runs (spin-polarised): from 16 s (20 atoms, 96 k-points) to 2.6 min (40 atoms, 48 k-points) on 16 vCPUs, summing to 2.5 h.", "PBEsol+U single point (20 atoms, 40 k-points, spin-polarised): 35 s on 4 vCPUs (Intel Xeon).", "PBEsol+U single point (20 atoms, 180 k-points, spin-polarised): 13 s on 16 vCPUs (AMD EPYC).", "PBEsol+U relaxation (20 atoms, 40 k-points, spin-polarised, 6 steps): 15 s on 16 vCPUs (Intel Xeon).", "PBEsol+U single point with band energies, 2 runs (20 atoms, 180 k-points, spin-polarised): 21 s (bands at 20 k-points) and 59 s (bands at 97 k-points) on 16 vCPUs (Intel Xeon).", "PBEsol+U DFPT permittivity and Born charges with their ground state (20 atoms, 75 k-points, further k-points of its own for the field's response, spin-polarised): 51 s on 16 vCPUs (Intel Xeon).", "phonopy, phonon spectrum and thermal properties from given force constants (20 atoms): 5 s on 4 vCPUs (AMD EPYC).", "phonopy, phonon density of states from given force constants (20 atoms): 4 s on 4 vCPUs (AMD EPYC).", "phonopy, phonon dispersion from given force constants (20 atoms): 2 s on 4 vCPUs (AMD EPYC).", "Together these used 40 vCPU-hours."]}}